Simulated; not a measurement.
{"formula": "Ca2ZnAl", "space_group": "P4/mmm", "property": "Bader charges", "method": {"name": "r²SCAN, with Bader's analysis of the density", "program": "our DFT code", "known_error": "In our tests on over 100 crystals, our DFT code's and VASP's mean charges of an element differed by 0.01 e in the median, and by about 0.3 e at most, in perchlorates, where our DFT code's match a calculation with all the electrons."}, "notes": ["A Bader charge is not an oxidation state: in a salt it's usually smaller, and in an alloy it also counts how the atoms share the space.", "Our own script averages the atoms' charges, and gives any maximum of the density on a bond between two like atoms of a non-metal or metalloid to those atoms.", "Electrons between the atoms, as in an electride, count as an atom's unless the density has a maximum there."], "values": {"mean_charges_e": {"Ca": 1.28, "Zn": -1.23, "Al": -1.33}, "mean_basin_volumes_Å3": {"Ca": 15.3, "Zn": 32.4, "Al": 37.2}}, "structure": {"cell": {"a": 3.626, "c": 7.612}, "sites": [["Ca", "2g", 0, 0, 0.2406], ["Zn", "1c", 0.5, 0.5, 0], ["Al", "1d", 0.5, 0.5, 0.5]], "relaxed_in": "r²SCAN", "starting_structure": "a calculated one from the Alexandria database"}, "ground_state": {"method": "r²SCAN", "program": "our DFT code", "energy_above_hull_meV_per_atom": 65, "magnetic_order": "none"}, "notes_on_the_results": {"notes": ["The remaining notes are on the crystal's structure and ground state.", "Another structure of this formula, one from Alexandria in space group Amm2, lies 22 meV per atom below the crystal."]}, "run_times": {"this_property": ["Our DFT code, r²SCAN single point with Bader charges (4 atoms, 1,944 k-points): 10 s on 4 vCPUs (AMD EPYC)."]}}